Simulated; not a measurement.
{"formula": "FeNbTe5", "space_group": "Cmcm", "property": "relaxed structure and formation energy", "method": {"name": "r²SCAN+rVV10", "program": "dft", "known_error": "On layered crystals in our tests, it missed measured formation enthalpies by 0.08 eV per atom and volumes by 1.9% on average. Its competing phases and elements may have used any of our builds. Put on one zero, their energies agreed within 0.13 meV per atom in nine of ten, but about one magnetic run in fifty ended in another state."}, "notes": ["A learned potential took the relaxation's first steps, and DFT finished it. No distortion of lower symmetry was looked for, except any that an order of spins or orbitals brings, so the crystal may be unstable against one.", "The values with spin–orbit coupling rest on a further run, with no atom moved and the spins started along c. All the others leave it out.", "The hull is built from a list of measured and predicted phases of these elements, in the same method. Most of those were relaxed by a learned potential and then loosely by DFT, which in a few left the potential's cell as it was.", "In our tests the cohesive energies of 22 transition metals missed by 0.4 eV per atom on average, and a compound carries its elements' errors in proportion.", "The states at the Fermi level are averaged over about 0.1 eV.", "A label such as Te1 counts that element's sites, in the structure's order.", "The formation energy is relative to ferromagnetic bcc Fe, bcc Nb and trigonal Te.", "Our list of phases has no other structure of this formula, so none was compared.", "r²SCAN+rVV10 can give a metal moments that are too large, or that the real one lacks, and can choose the wrong order."], "caution": "Some of these results are doubtful; see the notes after them.", "structure": {"cell": {"a": 3.675, "b": 13.562, "c": 15.296}, "sites": [["Fe", "4a", 0, 0, 0], ["Nb", "4c", 0, 0.4877, 0.25], ["Te", "4c", 0, 0.8301, 0.25], ["Te", "8f", 0, 0.1012, 0.1469], ["Te", "8f", 0, 0.3891, 0.0756]], "relaxed_in": "r²SCAN+rVV10", "before_relaxation": {"source": "a guess, made by putting other elements into another crystal's structure, and relaxing or resizing it with learned potentials", "space_group": "Cmcm", "cell": {"a": 3.724, "b": 14.001, "c": 15.28}, "sites": [["Fe", "4a", 0, 0, 0], ["Nb", "4c", 0, 0.4914, 0.25], ["Te", "4c", 0, 0.8378, 0.25], ["Te", "8f", 0, 0.1016, 0.1464], ["Te", "8f", 0, 0.3932, 0.0752]]}}, "values": {"formation_energy_eV_per_atom": -0.268, "energy_above_hull_meV_per_atom": 37, "cohesive_energy_eV_per_atom": 3.73, "band_gap_eV": 0.0, "states_at_fermi_level_per_eV_per_atom": 0.3, "unenhanced_sommerfeld_coefficient_mJ_per_K2_per_mol_of_atoms": 0.7, "density_g_per_cm3": 6.86, "volume_Å3_per_atom": 27.23, "magnetic_order": "antiferromagnetic", "kind_of_order_is_decided_in_this_method": false, "net_moment_μB_per_formula_unit": 0.0, "formation_energy_with_spin_orbit_eV_per_atom": -0.265, "band_gap_with_spin_orbit_eV": 0.0, "states_at_fermi_level_with_spin_orbit_per_eV_per_atom": 0.31, "dimensions_of_bonding": 2, "is_polar": false, "nearest_neighbours_Å": {"Fe–Te": 2.63, "Nb–Te": 2.82}, "neighbours": {"Fe": "6 Te (2 at 2.63 and 4 at 2.64 Å) [FeTe₆ octahedron, angles 86 to 94°]", "Nb": "8 Te (2 at 2.82, 4 at 2.87 and 2 at 2.98 Å)", "Te1": "2 Nb at 2.82 Å (81° apart) and 4 Te at 3.34 Å", "Te2": "1 Fe at 2.63 Å, 2 Nb at 2.87 Å and 1 Te at 3.15 Å", "Te3": "2 Fe at 2.64 Å (88° apart), 1 Nb at 2.98 Å and 2 Te at 3.34 Å"}, "shortest_distances_of_other_pairs_Å": {"Fe–Fe": 3.67, "Nb–Nb": 3.67}, "lowest_mixture_of_other_formulas": [{"formula": "NbTe4", "space_group": "P4/ncc", "share_of_atoms": 0.714, "formation_energy_eV_per_atom": -0.385, "structure_is_from": "the Materials Project"}, {"formula": "FeTe", "space_group": "Cmme", "share_of_atoms": 0.286, "formation_energy_eV_per_atom": -0.103, "structure_is_from": "the Materials Project"}], "energy_above_that_mixture_meV_per_atom": 37}, "notes_on_the_results": {"notes": ["Through its 6 Te, Fe shares edges with 2 Fe and 4 Nb. Through its 8 Te, Nb shares faces with 2 Nb, and edges with 4 Fe.", "The strongest bonds, judged by their lengths, form layers, and the shortest contact between those is Te–Te at 3.94 Å.", "The magnetic order is undecided, since the lowest states are too close to rank with confidence.", "Its electrons could fill whole bands, but these overlap the next by at least 0.99 eV."]}, "run_times": {"relaxation_and_ground_state": ["The learned potential PET-OMat, first guess at the structure, which DFT may not use (14 atoms): 9 s on 4 vCPUs (AMD EPYC).", "r²SCAN+rVV10 single point (14 atoms, 40 k-points, spin-polarised): 19 s on 4 vCPUs (AMD EPYC).", "r²SCAN+rVV10 single point, 13 runs (light settings): from 8 s (14 atoms, 225 k-points) to 3.4 min (56 atoms, 48 k-points, spin-polarised) on 16 vCPUs (AMD EPYC), summing to 10 min.", "r²SCAN+rVV10 relaxation, 3 runs (spin-polarised): from 36 s (14 atoms, 324 k-points, 4 steps) to 81 s (28 atoms, 162 k-points, 6 steps) on 16 vCPUs (AMD EPYC), summing to 2.7 min.", "r²SCAN+rVV10 single point with band energies (28 atoms, 162 k-points, bands at 97 k-points, spin-polarised): 82 s on 16 vCPUs (AMD EPYC).", "r²SCAN+rVV10 single point with density of states (28 atoms, 32 k-points, 256-point k-mesh for the density of states, spin-polarised): 44 s on 16 vCPUs (AMD EPYC).", "r²SCAN+rVV10+SOC single point with density of states (28 atoms, 32 k-points, 256-point k-mesh for the density of states): 2.3 min on 16 vCPUs (AMD EPYC).", "Together these used 4.6 vCPU-hours."]}}